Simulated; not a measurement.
{"formula": "Mg2(SO3)(SO4)", "space_group": "P-1", "property": "lattice thermal conductivity", "of": {"temperature_K": 300}, "method": {"name": "the phonons' Boltzmann equation with three-phonon, four-phonon and isotope scattering, and wave-like tunnelling between branches, on forces from r²SCAN", "program": "The DFT code, phono3py 4.13 and FourPhonon 1.3, with our own scripts for the force constants", "known_error": "In our tests near 300 K, some in PBEsol, crystals that were too anharmonic for this method or had imaginary modes came out at 0.3 to 4 times the measured value."}, "notes": ["The crystal is taken as perfectly ordered, and any mixing of its elements on one kind of site, as in a solid solution, would usually lower the conductivity, and greatly if their masses differ widely.", "An element's sites are numbered in the order in which the structure lists them.", "Wavevectors q are in the reciprocal axes of the conventional cell.", "The remaining notes are on the crystal's structure and ground state.", "The gap in r²SCAN is typically 20 to 30% too narrow, by our tests."], "caution": "Some of these results are doubtful; see the notes after them.", "values": {"conductivity_W_per_m_K": null}, "structure": {"cell": {"a": 5.716, "b": 5.806, "c": 9.265, "alpha": 71.92, "beta": 75.38, "gamma": 85.49}, "sites": [["Mg", "2i", 0.0934, 0.225, 0.0274], ["Mg", "2i", 0.2569, 0.1414, 0.4999], ["S", "2i", 0.0055, 0.5496, 0.6894], ["S", "2i", 0.4729, 0.034, 0.8039], ["O", "2i", 0.036, 0.5242, 0.8509], ["O", "2i", 0.0678, 0.8051, 0.5897], ["O", "2i", 0.1693, 0.376, 0.6302], ["O", "2i", 0.2054, 0.9779, 0.902], ["O", "2i", 0.2446, 0.4818, 0.3096], ["O", "2i", 0.3783, 0.1673, 0.1156], ["O", "2i", 0.4742, 0.9777, 0.6498]], "relaxed_in": "r²SCAN", "starting_structure": "a calculated one from the Alexandria database"}, "ground_state": {"method": "r²SCAN", "program": "dft", "energy_above_hull_meV_per_atom": 104, "magnetic_order": "none"}, "notes_on_the_results": {"notes": ["The conductivity isn't settled, since the calculation gives its phonons a mean width of 12.3% of their frequencies, which is too wide for the method, whose limit is 8%. That width may be the method's error, since the crystal has stiff bonds, with phonons up to 1292 cm⁻¹, and where such bonds swing, as in a molecular ion, this method can overstate four-phonon scattering. Without four-phonon scattering, whose calculated rates are unsure once they are so high, the mean width would be 4.8%. The fitted force constants give no imaginary phonon.", "The solution itself came to 1.17 W/(m K), as a mean over directions. That and the figures below may be far off, and count as no values. In our tests, crystals that were too anharmonic mostly came out at 0.4 to 0.9 times their measured conductivities, but CuI at 4 times. The force constants were fitted to the forces in 142 randomly displaced supercells, with Born charges found by perturbation theory with r²SCAN.", "By direction, the solution came to 1.15 W/(m K) along a, 1.04 along b and 1.36 along c, and its principal values are 0.71, 1.35 and 1.44. The lowest lies 39° from the normal to a and c.", "The heat capacity is 2.14 MJ/(m³ K). In displacements as large as classical thermal motion's, the cubic forces are 13% of the harmonic ones. The strongest bonds set that figure, which says little of a loosely held atom. Over all the modes, most of which carry little heat, the phonons' widths are on average 12.3% of their frequencies, and would be 4.8% without four-phonon scattering. Four-phonon collisions make 38% of the scattering of those that carry the heat.", "Half of the heat is carried by phonons below 164 cm⁻¹, and nine tenths below 434, in a spectrum that reaches 1292 and whose widest gap runs from 678 to 821. Half is carried by free paths of over 0.83 nm, in modes that hold 7.6% of the heat capacity. Half is carried by phonons that are faster than 2.1 km/s, and half by those that live longer than 0.42 ps. These medians follow whichever modes still carry the heat, so more scattering can raise them. Those figures are of the mean over directions. In the worst one, half of the heat is carried by modes that hold 2.8% of the heat capacity, and the carriers' velocities have a median component that way of 1.2 km/s, and their lifetimes a median of 0.47 ps. In the best, those are 4.2%, 1.7 km/s and 0.43 ps.", "By frequency, in steps of 100 cm⁻¹ from zero, the shares of the heat are 35, 24, 17, 11, 5, 1, 0, 0 and 3%, with 4% above 900. By branch, counted from the lowest at each wavevector, the first 6 carry 8, 9, 7, 7, 5 and 3%, and the other 60 together 61%.", "These are the 8 modes with the largest shares of the heat on this mesh of 315 wavevectors, each with its number of equivalent wavevectors, its frequency, speed and lifetime, and their joint share: branch 2 at q = (1/9, 0, 0), ×2, 25 cm⁻¹, 4.6 km/s, 5.4 ps, 3.5%; branch 1 at q = (0, 0, 1/5), ×2, 23 cm⁻¹, 3.7 km/s, 5.1 ps, 2.5%; branch 2 at q = (0, 1/7, 0), ×2, 31 cm⁻¹, 4.3 km/s, 2.0 ps, 1.6%; branch 5 at q = (1/9, 0, 1/5), ×2, 71 cm⁻¹, 6.3 km/s, 0.68 ps, 0.9%; branch 1 at q = (1/9, −1/7, 0), ×2, 28 cm⁻¹, 2.7 km/s, 3.3 ps, 0.8%; branch 5 at q = (0, 1/7, 1/5), ×2, 79 cm⁻¹, 6.3 km/s, 0.48 ps, 0.7%; branch 2 at q = (2/9, 0, 0), ×2, 49 cm⁻¹, 4.3 km/s, 1.2 ps, 0.6%; branch 1 at q = (0, 1/7, 1/5), ×2, 26 cm⁻¹, 2.3 km/s, 2.2 ps, 0.5%. The modes nearest Γ also stand for the longer waves that the mesh misses, so their shares, and those of the lowest frequencies, depend on the mesh. The four-phonon rates are sampled at random, so the lifetime and share of a mode that is scattered mostly that way can be far off.", "It would be 53% higher without four-phonon scattering, the same with one isotope of each element, and the same by relaxation times, which treat every collision as resisting the flow. Tunnelling between modes gives 60% of it, or 0.70 W/(m K), which is left out of the shares of the heat above. Our own correction for the longest sound waves, which phono3py's mesh samples poorly, gives 2% of the conductivity. In grains of 100 nm, whose walls scatter every phonon, it is 1.16 W/(m K), or 99% as much. That includes 0.70 W/(m K) of tunnelling, which was calculated again with the walls' scattering added to the modes' widths. Of the heat in those grains, tunnelling aside, half is carried below 169 cm⁻¹ and nine tenths below 435, and the lowest three branches carry 23%. With tunnelling, the conductivity within such a grain is 1.14 W/(m K) along a, 1.02 along b and 1.35 along c. Tunnelling isn't calculated again for the mean values without four-phonon scattering and with one isotope of each element, but is held at 0.70 W/(m K).", "By the fitted force constants, the lowest optical mode at Γ is 28 cm⁻¹, with 81% of its kinetic energy on O (33% on O3 and 22% on O6) and 13% on S; and the lowest mode of the waves that double the cell, at q = (1/2, 0, 0), is 16 cm⁻¹, with 73% of its kinetic energy on O (43% on O3 and 15% on O2), 15% on S (14% on S1) and 12% on Mg (10% on Mg2). Under 40 cm⁻¹ the fit can be off by tens of cm⁻¹, and can hide a weak instability. A mode can be low because its atoms are heavy, so these shares needn't show which atom is held most loosely.", "At 300 K its phonons are strongly damped. Heat then also shifts their frequencies, which is left out, and can change the value by a third or more. The widths and the four-phonon share may be too high, and the conductivity too low, since the crystal has stiff bonds, with phonons up to 1292 cm⁻¹, and where such bonds swing, as in a molecular ion, this method can overstate four-phonon scattering.", "In its harmonic spectrum, by frozen waves, a mode at Γ or on the zone's boundary is too soft, beside the calculation's noise, to be sure of its frequency or that it's real."]}, "run_times": {"this_property": ["Drawing of randomly displaced supercells: 4 s on 4 vCPUs (AMD EPYC).", "r²SCAN single point, 26 runs: from 16 s (66 atoms, 3 k-points) to 28 s (66 atoms, 4 k-points) on 4 vCPUs (Intel Xeon), summing to 9.7 min.", "r²SCAN single point, 120 runs: from 4 s (88 atoms, 3 k-points) to 38 s (110 atoms, 6 k-points) on 16 vCPUs, summing to 27 min.", "r²SCAN DFPT permittivity and Born charges with their ground state (22 atoms, 40 k-points, further k-points of its own for the field's response): 25 s on 16 vCPUs (Intel Xeon).", "phono3py and FourPhonon, phonon Boltzmann transport with three-phonon scattering and randomly sampled four-phonon processes, after a fit of force constants to given forces (22 atoms, 315 three-phonon q-points): 20 min on 16 vCPUs (AMD EPYC).", "Together these used 13 vCPU-hours."]}}